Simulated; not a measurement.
{"series": "Core levels after adsorption of compounds of Al on bare AlN(10-10)", "what_changes": "the ligands", "about": "These values are gathered from the members' own records, and the series may have further members that aren't given here. A pair of members is compared in the methods that have both. The methods disagree on it if two put it in opposite orders, each by more than any stated margin, and it's otherwise too close to tell if one is within that margin. Signs are counted likewise. A percentage is null where the mean size is within the margin. Agreement between methods doesn't show that they're right.", "quantities": [{"quantity": "Al 2p3/2 binding energy from the clean face's vacuum level, in eV", "methods_and_checks": ["Plane-wave PAW DFT in VASP 6.6.1, as the difference of total energies with and without a core hole, corrected on a surface for the hole's periodic images. Each functional takes the same structure, which r²SCAN+rVV10 in our DFT code relaxed, mostly from a learned potential's proposal. Each element's binding energies are tied to one measured line, so the functionals' agreement on their size shows little, and it's their changes between members that test them. The runs have a frozen core, and on our test molecules r²SCAN's 2p shifts of Al, Si, P and S were on average 6 to 7% larger than all-electron PySCF's, by up to 0.6 eV, and some metals' were off by as large a share or more. A small shift whose initial- and final-state parts nearly cancel can be off by a larger one. A member with unlike atoms of an element gives the sort that its note names. Unless the quantity names an element, that atom can be of another element from one member to the next, as the one that binds comes first. Outside metals each face has its own zero, its vacuum level, so a change of binding energy between faces includes that of their potentials, and spectra wouldn't show it as it stands. Members can differ in their site and coverage, and their own records have the known errors."], "members": [{"member": "AlCl3", "note": "2p3/2 of Al in AlCl3, bonded to 3 Cl, and to 2 N and Al of the surface; its sort is unchecked against measurements", "r²SCAN": 80.26, "HSE06": 80.2, "PBEsol": 80.0}, {"member": "AlMe2Cl", "note": "2p3/2 of Al in AlMe2Cl, bonded to 2 C and Cl, and to N of the surface; its sort is unchecked against measurements", "r²SCAN": 79.53, "HSE06": 79.52, "PBEsol": 79.36}, {"member": "AlMe3", "note": "2p3/2 of Al in AlMe3, bonded to 3 C, and to N of the surface; its sort is unchecked against measurements", "r²SCAN": 77.81, "HSE06": 77.73, "PBEsol": 77.72}, {"member": "AlEt3", "note": "2p3/2 of Al in AlEt3, bonded to 2 C, and to N of the surface; its own record has a doubt; its sort is unchecked against measurements", "r²SCAN": 78.17, "HSE06": 78.1, "PBEsol": 78.07}], "agreement": {"margin": 0.1, "all methods": {"on_each_member's_sign": {"agree": 4, "disagree": 0}, "on_each_pair's_order": {"agree": 6, "disagree": 0}}, "HSE06 against r²SCAN": {"on_each_member's_sign": {"agree": 4, "disagree": 0}, "on_each_pair's_order": {"agree": 6, "disagree": 0}, "mean_difference": -0.055, "mean_absolute_difference_as_percent_of_the_mean_size": 0.1, "mean_absolute_difference_in_changes_between_members_as_percent_of_their_mean_size": 2.5}, "PBEsol against r²SCAN": {"on_each_member's_sign": {"agree": 4, "disagree": 0}, "on_each_pair's_order": {"agree": 6, "disagree": 0}, "mean_difference": -0.155, "mean_absolute_difference_as_percent_of_the_mean_size": 0.2, "mean_absolute_difference_in_changes_between_members_as_percent_of_their_mean_size": 6.7}}}, {"quantity": "shift of the named atom's line from the free molecule's, in eV", "methods_and_checks": ["Plane-wave PAW DFT in VASP 6.6.1, as the difference of total energies with and without a core hole, corrected on a surface for the hole's periodic images. Each functional takes the same structure, which r²SCAN+rVV10 in our DFT code relaxed, mostly from a learned potential's proposal. Each element's binding energies are tied to one measured line, so the functionals' agreement on their size shows little, and it's their changes between members that test them. The runs have a frozen core, and on our test molecules r²SCAN's 2p shifts of Al, Si, P and S were on average 6 to 7% larger than all-electron PySCF's, by up to 0.6 eV, and some metals' were off by as large a share or more. A small shift whose initial- and final-state parts nearly cancel can be off by a larger one. A member with unlike atoms of an element gives the sort that its note names. Unless the quantity names an element, that atom can be of another element from one member to the next, as the one that binds comes first. Outside metals each face has its own zero, its vacuum level, so a change of binding energy between faces includes that of their potentials, and spectra wouldn't show it as it stands. Members can differ in their site and coverage, and their own records have the known errors."], "members": [{"member": "AlCl3", "note": "2p3/2 of Al in AlCl3, bonded to 3 Cl, and to 2 N and Al of the surface; counted from free AlCl3's Al bonded to 3 Cl; its sort is unchecked against measurements", "r²SCAN": -2.37, "HSE06": -2.44, "PBEsol": -2.41}, {"member": "AlMe2Cl", "note": "2p3/2 of Al in AlMe2Cl, bonded to 2 C and Cl, and to N of the surface; counted from free AlMe2Cl's Al bonded to 2 C and Cl; its sort is unchecked against measurements", "r²SCAN": -0.92, "HSE06": -0.92, "PBEsol": -1.01}, {"member": "AlMe3", "note": "2p3/2 of Al in AlMe3, bonded to 3 C, and to N of the surface; counted from free AlMe3's Al bonded to 3 C; its sort is unchecked against measurements", "r²SCAN": -1.53, "HSE06": -1.57, "PBEsol": -1.6}, {"member": "AlEt3", "note": "2p3/2 of Al in AlEt3, bonded to 2 C, and to N of the surface; counted from free AlEt3's Al bonded to 3 C; its own record has a doubt; its sort is unchecked against measurements", "r²SCAN": -0.74, "HSE06": -0.78, "PBEsol": -0.8}], "agreement": {"margin": 0.1, "all methods": {"on_each_member's_sign": {"agree": 4, "disagree": 0}, "on_each_pair's_order": {"agree": 6, "disagree": 0}}, "HSE06 against r²SCAN": {"on_each_member's_sign": {"agree": 4, "disagree": 0}, "on_each_pair's_order": {"agree": 6, "disagree": 0}, "mean_difference": -0.0375, "mean_absolute_difference_as_percent_of_the_mean_size": 2.7, "mean_absolute_difference_in_changes_between_members_as_percent_of_their_mean_size": 3.8}, "PBEsol against r²SCAN": {"on_each_member's_sign": {"agree": 4, "disagree": 0}, "on_each_pair's_order": {"agree": 6, "disagree": 0}, "mean_difference": -0.065, "mean_absolute_difference_as_percent_of_the_mean_size": 4.7, "mean_absolute_difference_in_changes_between_members_as_percent_of_their_mean_size": 2.9}}}, {"quantity": "Cl 2p3/2 binding energy from the clean face's vacuum level, in eV", "methods_and_checks": ["Plane-wave PAW DFT in VASP 6.6.1, as the difference of total energies with and without a core hole, corrected on a surface for the hole's periodic images. Each functional takes the same structure, which r²SCAN+rVV10 in our DFT code relaxed, mostly from a learned potential's proposal. Each element's binding energies are tied to one measured line, so the functionals' agreement on their size shows little, and it's their changes between members that test them. The runs have a frozen core, and on our test molecules r²SCAN's 2p shifts of Al, Si, P and S were on average 6 to 7% larger than all-electron PySCF's, by up to 0.6 eV, and some metals' were off by as large a share or more. A small shift whose initial- and final-state parts nearly cancel can be off by a larger one. A member with unlike atoms of an element gives the sort that its note names. Unless the quantity names an element, that atom can be of another element from one member to the next, as the one that binds comes first. Outside metals each face has its own zero, its vacuum level, so a change of binding energy between faces includes that of their potentials, and spectra wouldn't show it as it stands. Members can differ in their site and coverage, and their own records have the known errors."], "members": [{"member": "AlCl3", "note": "2p3/2 of Cl in AlCl3, bonded to Al, and to Al of the surface; its sort is unchecked against measurements", "r²SCAN": 204.31, "HSE06": 204.23, "PBEsol": 204.31}, {"member": "AlMe2Cl", "note": "2p3/2 of Cl in AlMe2Cl, bonded to Al, and to Al of the surface; its sort is unchecked against measurements", "r²SCAN": 204.83, "HSE06": 204.76, "PBEsol": 204.79}], "agreement": {"margin": 0.1, "all methods": {"on_each_member's_sign": {"agree": 2, "disagree": 0}, "on_each_pair's_order": {"agree": 1, "disagree": 0}}, "HSE06 against r²SCAN": {"on_each_member's_sign": {"agree": 2, "disagree": 0}, "on_each_pair's_order": {"agree": 1, "disagree": 0}, "mean_difference": -0.075, "mean_absolute_difference_as_percent_of_the_mean_size": 0.0, "mean_absolute_difference_in_changes_between_members_as_percent_of_their_mean_size": 1.9}, "PBEsol against r²SCAN": {"on_each_member's_sign": {"agree": 2, "disagree": 0}, "on_each_pair's_order": {"agree": 1, "disagree": 0}, "mean_difference": -0.02, "mean_absolute_difference_as_percent_of_the_mean_size": 0.0, "mean_absolute_difference_in_changes_between_members_as_percent_of_their_mean_size": 7.7}}}, {"quantity": "shift from the substrate's own line, of a surface atom that the species has changed, in eV", "methods_and_checks": ["Plane-wave PAW DFT in VASP 6.6.1, as the difference of total energies with and without a core hole, corrected on a surface for the hole's periodic images. Each functional takes the same structure, which r²SCAN+rVV10 in our DFT code relaxed, mostly from a learned potential's proposal. Each element's binding energies are tied to one measured line, so the functionals' agreement on their size shows little, and it's their changes between members that test them. The runs have a frozen core, and on our test molecules r²SCAN's 2p shifts of Al, Si, P and S were on average 6 to 7% larger than all-electron PySCF's, by up to 0.6 eV, and some metals' were off by as large a share or more. A small shift whose initial- and final-state parts nearly cancel can be off by a larger one. A member with unlike atoms of an element gives the sort that its note names. Unless the quantity names an element, that atom can be of another element from one member to the next, as the one that binds comes first. Outside metals each face has its own zero, its vacuum level, so a change of binding energy between faces includes that of their potentials, and spectra wouldn't show it as it stands. Members can differ in their site and coverage, and their own records have the known errors."], "members": [{"member": "AlCl3", "note": "2p3/2 of surface Al bonded to 3 N, and to Cl of the species; its sort is unchecked against measurements", "r²SCAN": 0.5, "HSE06": 0.52, "PBEsol": 0.47}, {"member": "AlMe2Cl", "note": "2p3/2 of surface Al bonded to 3 N, and to C of the species; its sort is unchecked against measurements", "r²SCAN": 0.78, "HSE06": 0.8, "PBEsol": 0.72}, {"member": "AlMe3", "note": "2p3/2 of surface Al bonded to 3 N, and to C of the species; its sort is unchecked against measurements", "r²SCAN": 0.56, "HSE06": 0.57, "PBEsol": 0.51}, {"member": "AlEt3", "note": "2p3/2 of surface Al bonded to 3 N, and to C of the species; its own record has a doubt; its sort is unchecked against measurements", "r²SCAN": 0.59, "HSE06": 0.61, "PBEsol": 0.54}], "agreement": {"margin": 0.1, "all methods": {"on_each_member's_sign": {"agree": 4, "disagree": 0}, "on_each_pair's_order": {"agree": 3, "disagree": 0, "too_close_to_tell": 3}}, "HSE06 against r²SCAN": {"on_each_member's_sign": {"agree": 4, "disagree": 0}, "on_each_pair's_order": {"agree": 3, "disagree": 0, "too_close_to_tell": 3}, "mean_difference": 0.0175, "mean_absolute_difference_as_percent_of_the_mean_size": 2.9, "mean_absolute_difference_in_changes_between_members_as_percent_of_their_mean_size": 3.4}, "PBEsol against r²SCAN": {"on_each_member's_sign": {"agree": 4, "disagree": 0}, "on_each_pair's_order": {"agree": 3, "disagree": 0, "too_close_to_tell": 3}, "mean_difference": -0.0475, "mean_absolute_difference_as_percent_of_the_mean_size": 7.8, "mean_absolute_difference_in_changes_between_members_as_percent_of_their_mean_size": 10.3}}}, {"quantity": "C 1s binding energy from the clean face's vacuum level, in eV", "methods_and_checks": ["Plane-wave PAW DFT in VASP 6.6.1, as the difference of total energies with and without a core hole, corrected on a surface for the hole's periodic images. Each functional takes the same structure, which r²SCAN+rVV10 in our DFT code relaxed, mostly from a learned potential's proposal. Each element's binding energies are tied to one measured line, so the functionals' agreement on their size shows little, and it's their changes between members that test them. The runs have a frozen core, and on our test molecules r²SCAN's 2p shifts of Al, Si, P and S were on average 6 to 7% larger than all-electron PySCF's, by up to 0.6 eV, and some metals' were off by as large a share or more. A small shift whose initial- and final-state parts nearly cancel can be off by a larger one. A member with unlike atoms of an element gives the sort that its note names. Unless the quantity names an element, that atom can be of another element from one member to the next, as the one that binds comes first. Outside metals each face has its own zero, its vacuum level, so a change of binding energy between faces includes that of their potentials, and spectra wouldn't show it as it stands. Members can differ in their site and coverage, and their own records have the known errors."], "members": [{"member": "AlMe2Cl", "note": "1s of C in AlMe2Cl, bonded to 3 H and Al, and to Al of the surface; its sort is unchecked against measurements", "r²SCAN": 289.3, "HSE06": 289.3, "PBEsol": 289.35}, {"member": "AlMe3", "note": "1s of C in AlMe3, bonded to 3 H and Al, and to Al of the surface; its sort is unchecked against measurements", "r²SCAN": 288.84, "HSE06": 288.83, "PBEsol": 288.89}, {"member": "AlEt3", "note": "1s of C in AlEt3, bonded to 2 H and C, and to Al of the surface; its own record has a doubt; its sort is unchecked against measurements", "r²SCAN": 289.24, "HSE06": 289.24, "PBEsol": 289.33}], "agreement": {"margin": 0.1, "all methods": {"on_each_member's_sign": {"agree": 3, "disagree": 0}, "on_each_pair's_order": {"agree": 2, "disagree": 0, "too_close_to_tell": 1}}, "HSE06 against r²SCAN": {"on_each_member's_sign": {"agree": 3, "disagree": 0}, "on_each_pair's_order": {"agree": 2, "disagree": 0, "too_close_to_tell": 1}, "mean_difference": -0.00333, "mean_absolute_difference_as_percent_of_the_mean_size": 0.0, "mean_absolute_difference_in_changes_between_members_as_percent_of_their_mean_size": 2.2}, "PBEsol against r²SCAN": {"on_each_member's_sign": {"agree": 3, "disagree": 0}, "on_each_pair's_order": {"agree": 2, "disagree": 0, "too_close_to_tell": 1}, "mean_difference": 0.0633, "mean_absolute_difference_as_percent_of_the_mean_size": 0.0, "mean_absolute_difference_in_changes_between_members_as_percent_of_their_mean_size": 8.7}}}]}